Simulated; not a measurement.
{"formula": "Ru2Si", "space_group": "Cm", "property": "electric field gradients and quadrupole couplings", "method": {"name": "r²SCAN", "program": "dft", "known_error": "In our tests on 74 crystals, 83 quadrupole couplings of various elements lay typically 10% from the measured ones, and within 25% four times in five, though small ones can be far off."}, "notes": ["The gradients are for atoms at rest. Vzz is the tensor's principal value of largest size. A coupling is the size of eQVzz/h, for the isotope's tabulated quadrupole moment Q (Stone, IAEA, INDC(NDS)-0833, 2021). A site's number counts its element's sites in the structure's order."], "caution": "Some of these results are doubtful; see the notes after them.", "values": {"sites": {"Ru1": {"Vzz_1e21_V_per_m2": -2.82, "asymmetry": 0.8, "Vzz_axis": "at 35° to its shortest bond (to Si)", "isotope": "101Ru", "quadrupole_coupling_size_MHz": 31.4, "highest_NQR_line_MHz": 8.58}, "Ru2": {"Vzz_1e21_V_per_m2": 4.05, "asymmetry": 0.69, "Vzz_axis": "at 81° to its shortest bond (to Si)", "isotope": "101Ru", "quadrupole_coupling_size_MHz": 45.0, "highest_NQR_line_MHz": 12.5}, "Ru3": {"Vzz_1e21_V_per_m2": -2.23, "asymmetry": 0.81, "Vzz_axis": "at 12° to its shortest bond (to Si)", "isotope": "101Ru", "quadrupole_coupling_size_MHz": 24.9, "highest_NQR_line_MHz": 6.79}, "Ru4": {"Vzz_1e21_V_per_m2": -6.41, "asymmetry": 0.22, "Vzz_axis": "at 38° to its shortest bond (to Si)", "isotope": "101Ru", "quadrupole_coupling_size_MHz": 71.3, "highest_NQR_line_MHz": 21.2}, "Si1": {"Vzz_1e21_V_per_m2": 3.66, "asymmetry": 0.87}, "Si2": {"Vzz_1e21_V_per_m2": 2.34, "asymmetry": 0.79}}}, "structure": {"cell": {"a": 9.321, "b": 2.811, "c": 6.104, "beta": 96.69}, "sites": [["Ru", "2a", 0, 0, 0], ["Ru", "2a", 0.0904, 0, 0.5899], ["Ru", "2a", 0.3583, 0, 0.2962], ["Ru", "2a", 0.7274, 0, 0.9222], ["Si", "2a", 0.3804, 0, 0.6923], ["Si", "2a", 0.6385, 0, 0.2853]], "relaxed_in": "r²SCAN", "starting_structure": "a calculated one from the Alexandria database"}, "ground_state": {"method": "r²SCAN", "program": "dft", "energy_above_hull_meV_per_atom": 94, "magnetic_order": "none"}, "notes_on_the_results": {"notes": ["By Löwdin's projections, Ru1's d orbitals hold 7.34 electrons, and dxy + dx²−y² − (dxz + dyz)/2 − dz² is −0.18, with z along the axis of Vzz; Ru2's d orbitals hold 7.42 electrons, and dxy + dx²−y² − (dxz + dyz)/2 − dz² is +0.04, with z along the axis of Vzz; Ru4's d orbitals hold 7.30 electrons, and dxy + dx²−y² − (dxz + dyz)/2 − dz² is −0.13, with z along the axis of Vzz. These counts move charge from anions to cations, so they compare only between sites with like neighbours, and to about 0.03 electron. A positive imbalance makes Vzz more positive, but uneven p orbitals, which aren't counted, often outweigh it.", "At Si1 and Si2, a coarser mesh of k-points may change the gradient by up to a quarter, or by 0.04 × 10²¹ V/m² where it is small.", "Where the asymmetry is near 1, Vzz's sign and axis say little.", "The remaining notes are on the crystal's structure and ground state.", "Another structure of this formula, one from the Materials Project in space group Pnma, lies 54 meV per atom below the crystal."]}, "run_times": {"this_property": ["r²SCAN single point with electric field gradients, 2 runs (6 atoms): 20 s (2,400 k-points) and 52 s (5,292 k-points) on 16 vCPUs (Intel Xeon).", "r²SCAN single point (6 atoms, 1,152 k-points): 34 s on 4 vCPUs (Intel Xeon).", "Together these used 21 vCPU-minutes."]}}